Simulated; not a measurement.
{"formula": "CaZn2N2", "space_group": "P-3m1", "property": "relaxed structure and ground state", "method": {"name": "r²SCAN+D3", "program": "dft", "in_general": "The crystal is relaxed with density functional theory in a plane-wave PAW code, using r²SCAN+D3, with spin. That is r²SCAN, a meta-GGA functional, with the D3(BJ) correction for dispersion forces. DFT starts from a learned potential's guess (PET-MAD or PET-OMat) where that lies near the starting structure, and from the starting structure too where the guess goes far. A few collinear magnetic orders are tried wherever a moment survives, and the relaxation keeps the starting symmetry unless such an order lowers it. All this is at 0 K, for perfectly ordered crystals, without zero-point energy, spin–orbit coupling or a Hubbard U. D3 adds an attraction between pairs of atoms, whose strength goes by their elements and their numbers of neighbours. It is used with Becke–Johnson damping and without its three-body term. D4 has one, but its pair terms differ too, since they depend on charges and have other fitted numbers. In the binding between layers, chains or molecules, that difference outweighed the triples in about half of 38 crystals that we compared. For some elements the pairs' strength can change abruptly with the number of neighbours, which put steps of up to 75 meV per atom in the energies of their measured crystals as we scaled the cells. Such steps turned up with Cr, Mn, Fe, Co, Ni, Ge, Mo, Tc, Ru, Pd, In, Sn, W, Re, Tl and Pb, though seldom with some of them."}, "structure": {"cell": {"a": 3.424, "c": 5.943}, "sites": [["Ca", "1a", 0, 0, 0], ["Zn", "2d", "1/3", "2/3", 0.3617], ["N", "2d", "1/3", "2/3", 0.7393]], "relaxed_in": "r²SCAN+D3", "starting_structure": "a calculated one from the Materials Project", "before_relaxation": {"space_group": "P-3m1", "cell": {"a": 3.446, "c": 5.99}, "sites": [["Ca", "1a", 0, 0, 0], ["Zn", "2d", "1/3", "2/3", 0.362], ["N", "2d", "1/3", "2/3", 0.7384]]}}, "values": {"volume_Å3_per_atom": 12.07, "density_g_per_cm3": 5.47, "formation_energy_eV_per_atom": -0.599, "band_gap_eV": 1.2, "least_direct_gap_eV": 1.2, "magnetic_order": "none"}, "notes_on_the_results": {"notes": ["Relaxed CaZn₂N₂: space group P-3m1, 5 atoms in the primitive cell, 12.07 Å³ per atom, 5.47 g/cm³", "Neighbours: Ca has 6 N at 2.51 Å and 6 Zn at 2.92 Å [CaN₆ octahedron, angles 86 to 94°]. Zn has 4 N (3 at 2.07 and 1 at 2.24 Å), 3 Zn at 2.57 Å and 3 Ca at 2.92 Å [ZnN₄ tetrahedron]. N has 4 Zn (3 at 2.07 and 1 at 2.24 Å) and 3 Ca at 2.51 Å. The shortest Ca–Ca distance is 3.42 Å.", "Formation energy: −0.599 eV per atom, from fcc Ca (space group Fm-3m), hcp Zn (space group P6_3/mmc) and N₂ molecules.", "Magnetism: no moments survive from a start with parallel spins.", "Band gap (r²SCAN+D3): 1.20 eV, direct, at Γ."]}, "run_times": {"this_calculation": ["r²SCAN+D3 single point, 2 runs (5 atoms): 3 s (196 k-points, spin-polarised) and 4 s (847 k-points) on 4 vCPUs (AMD EPYC).", "r²SCAN+D3 relaxation (5 atoms, 196 k-points, 6 steps): 4 s on 4 vCPUs (AMD EPYC).", "r²SCAN+D3 single point with band energies, 2 runs (5 atoms, 196 k-points): 3 s (bands at 3 k-points) and 4 s (bands at 131 k-points) on 4 vCPUs (AMD EPYC).", "s-dftd3, D3 dispersion energies at several volumes (5 atoms): 1 s on 4 vCPUs (AMD EPYC).", "Together these used 76 vCPU-seconds."]}}